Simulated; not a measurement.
{"formula": "Ni3Sn4", "space_group": "C2/m", "property": "the elastic constants, and the bulk, shear and Young's moduli", "method": {"name": "small strains, starting from the crystal as relaxed in BLYP", "program": "our DFT code", "run_in": "BLYP", "as_run": ["Our DFT code strained the relaxed crystal, in BLYP."], "in_general": "The cell is strained slightly along each independent direction, its atoms are relaxed, and the elastic constants are read from the stresses, in the ground state's own method and magnetic order. The moduli are Hill's means for a dense polycrystal at 0 K. They say how a perfect crystal gives at first, and nothing of when it yields or breaks. Our DFT code, VASP or ABINIT gives the forces and stresses, and our own scripts fit the constants to them. Outside our DFT code they also relax the atoms, and they correct VASP's stress for its cutoff."}, "notes": ["Our DFT code strained the relaxed crystal, in BLYP."], "values": {"bulk_modulus_in_GPa": 75, "shear_modulus_in_GPa": 32, "Young's_modulus_in_GPa": 84}, "structure": {"cell": {"a": 12.667, "b": 4.156, "c": 5.396, "beta": 103.73}, "sites": [["Ni", "2a", 0, 0, 0], ["Ni", "4i", 0.2177, 0, 0.3365], ["Sn", "4i", 0.1725, 0, 0.8163], ["Sn", "4i", 0.427, 0, 0.6881]], "relaxed_in": "BLYP", "starting_structure": "a measured one from the Crystallography Open Database"}, "notes_on_the_results": {"notes": ["Elastic constants in GPa (atoms relaxed under strains of about 2%, x along a and y in the plane of a and b): C₁₁ = 130, C₁₂ = 50.7, C₁₃ = 43.6, C₂₂ = 116, C₂₃ = 65.4, C₃₃ = 116, C₄₄ = 44.5, C₅₅ = 25.8, C₆₆ = 36.2, C₁₅ = −18.7, C₂₅ = 7.0, C₃₅ = −1.3, C₄₆ = 3.3.", "A polycrystal, by Hill's mean: bulk modulus 75.0 GPa, shear modulus 32.2 GPa, Young's modulus 84.5 GPa, Poisson's ratio 0.31."]}, "run_times": {"this_calculation": ["Our DFT code, BLYP relaxation in a fixed cell for the elastic constants, 8 runs (7 atoms, 3,328 k-points): from 1.7 min to 6.4 min (both of those: 6 steps) on 16 vCPUs, summing to 33 min."]}}